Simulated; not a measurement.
{"formula": "Ti2Ni3Si", "space_group": "P6_3/mmc", "property": "electric field gradients and quadrupole couplings", "method": {"name": "r²SCAN", "program": "our DFT code", "known_error": "In our tests on 74 crystals, none a known magnet or with a U, 83 quadrupole couplings lay typically 10% from the measured ones, but small ones can be far off, and in four salts with nearly degenerate d orbitals Fe's Mössbauer splittings were mostly 1.6 to 3 times too large."}, "notes": ["The gradients are for atoms at rest. Vzz is the tensor's principal value of largest size. A coupling is the size of eQVzz/h, for the isotope's tabulated quadrupole moment Q (Stone, IAEA, INDC(NDS)-0833, 2021).", "The gradient at Ni is less sure than the known error says. In our repeats of gradients over 0.3 × 10²¹ V/m² that passed our other checks, our DFT code's and VASP's sizes differed by over a quarter at 17 of 48 sites of Ni and 12 of 44 of Ir, against 4% of all others.", "The gradients are those of the magnetic state, whose order, uneven filling of the orbitals or slight distortion can give a site a gradient or an asymmetry that the structure's symmetry forbids. Where it makes a site's atoms differ, the largest is given. An NQR line leaves out the hyperfine field of that order, which would split it.", "The remaining notes are on the crystal's structure and ground state.", "r²SCAN can give a metal moments that are too large, or that the real one lacks, and can choose the wrong order."], "caution": "Some of these results are doubtful; see the notes after them.", "structure": {"cell": {"a": 4.794, "c": 7.462}, "sites": [["Ti", "4f", "1/3", "2/3", 0.0622], ["Ni", "6h", 0.8305, 0.661, 0.25], ["Si", "2a", 0, 0, 0]], "relaxed_in": "r²SCAN", "starting_structure": "a calculated one from the Materials Project"}, "values": {"sites": {"Ti": {"Vzz_1e21_V_per_m2": -2.46, "asymmetry": 0.0, "Vzz_axis": "along c (towards a neighbouring Ti)", "isotope": "49Ti", "quadrupole_coupling_size_MHz": 14.7, "highest_NQR_line_MHz": 3.15}, "Ni": {"Vzz_1e21_V_per_m2": 0.2, "asymmetry": 0.36, "isotope": "61Ni", "quadrupole_coupling_size_MHz": 0.775, "highest_NQR_line_MHz": 0.396}, "Si": {"Vzz_1e21_V_per_m2": -1.46, "asymmetry": 0.0}}}, "ground_state": {"method": "r²SCAN", "program": "our DFT code", "energy_above_hull_meV_per_atom": 19, "magnetic_order": "ferromagnetic"}, "notes_on_the_results": {"notes": ["At Ni and Si, a coarser mesh of k-points may change the gradient by up to a quarter, or by 0.04 × 10²¹ V/m² where it is small."]}, "run_times": {"this_property": ["Our DFT code, r²SCAN single point with electric field gradients, 2 runs (12 atoms, spin-polarised): 22 s (847 k-points) and 39 s (1,521 k-points) on 16 vCPUs (AMD EPYC)."]}}